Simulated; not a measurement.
{"formula": "Y3ZnGa", "space_group": "Cmcm", "property": "magnetic moments under pressure", "method": {"name": "r²SCAN, from cells of slightly less and more volume with the shape and atoms relaxed, at 0 K", "program": "dft", "known_error": "In our tests of r²SCAN on three strongly magnetic metals, the net moment's fall with pressure was within 12% of the measured one in two of them, but three times too small in YFe₂, and in 29 crystals whose d ln m/d ln V was 1 or more, another meta-GGA found no magnetic order in half, and typically differed by a factor of two in the rest."}, "caution": "The crystal's structure or ground state is in some doubt; see the notes after the results.", "values": {"log_moment_slope_with_log_volume": -0.37, "hydrostatic_bulk_modulus_GPa": 59.8}, "structure": {"cell": {"a": 5.04, "b": 19.464, "c": 5.079}, "sites": [["Y", "4c", 0, 0.0672, 0.25], ["Y", "4c", 0, 0.2497, 0.25], ["Y", "4c", 0, 0.432, 0.25], ["Zn", "4c", 0, 0.8429, 0.25], ["Ga", "4c", 0, 0.6598, 0.25]], "relaxed_in": "r²SCAN", "starting_structure": "a calculated one from the Alexandria database"}, "ground_state": {"method": "r²SCAN", "program": "dft", "energy_above_hull_meV_per_atom": 54, "magnetic_order": "antiferromagnetic"}, "notes_on_the_results": {"notes": ["With 2% less and more volume (steps of 0.02 in ln V), and the shape and atoms relaxed, in the same magnetic order, the pressure changes by +1.24 and −1.15 GPa, which is a bulk modulus of 59.8 GPa. Each 1% of volume changes a by 0.30%, b by 0.39% and c by 0.31%.", "The integral of the spin density's size, which is 0.28 μB per atom, changes by +0.69% when squeezed and by −0.79% when stretched, so d ln m/d ln V is −0.37.", "The remaining notes are on the crystal's structure and ground state.", "Only some starts reach its moments, and DFT often gives such a metal moments that the real one lacks, so this one's may not be real."]}, "run_times": {"this_property": ["r²SCAN relaxation in a fixed cell, 7 runs (20 atoms, 192 k-points, spin-polarised): from 34 s (2 steps) to 2.9 min (3 steps) on 16 vCPUs, summing to 10 min."]}}